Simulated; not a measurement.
{"formula": "YBiS", "space_group": "P4/nmm", "property": "orbital make-up of the electronic states", "method": {"name": "r²SCAN+rVV10, with Löwdin's projections of the states", "program": "our DFT code", "known_error": "In our tests on 61 crystals, our DFT code and VASP agreed within 0.05 eV on a centre and 1 point on a share nine times in ten, but another choice of orbitals often changes a share by 10 to 60% of itself, and typically moves a centre by 0.1 eV, or by 0.3 for an early metal's d and 0.7 for a metal's p."}, "notes": ["Our DFT code projects the states on free atoms' orbitals, made orthogonal by Löwdin's method, and our own script averages over energy, so counts and shares are approximate.", "A shell's centre is the mean energy of the middle 80% of its filled states, over all its element's atoms, and its marks are the means around their 10% and 90% points. Its count includes its share of the bonds, so a formally empty shell has one too.", "Energies are from the Fermi level, and states are counted down to −17 eV. A shell may have gaps between its marks, so its centre is a mean and needn't be a level. Weight in a distant band can pull a mark far out, and the centre too.", "Densities of states are of both spins, and are converged to about 5%, except beside narrow peaks and in dips. Those at the Fermi level are averaged over about 0.1 eV, so beside a steep edge they take in its tail.", "The rest of the states lies in shells that aren't named, such as most elements' outer s, or in no orbital, as between the atoms. Most metals' empty p shells aren't projected on, so their neighbours' counts and shares take in part of that weight.", "The d shell of Y is wide enough to take in part of the neighbours' states, so its weight in the filled states and at the Fermi level can be too high.", "These states are calculated without spin–orbit coupling, which would split Bi 6p."], "values": {"filled_shells": {"Y 4d": {"electrons_per_atom": 1.8, "centre_eV": null, "lower_mark_eV": null, "upper_mark_eV": -1.2}, "Bi 6s": {"electrons_per_atom": 1.8, "centre_eV": -10.73, "lower_mark_eV": -12.1, "upper_mark_eV": -7.3}, "Bi 6p": {"electrons_per_atom": 3.4, "centre_eV": -2.31, "lower_mark_eV": -5.2, "upper_mark_eV": -0.7}, "S 3p": {"electrons_per_atom": 4.7, "centre_eV": -3.58, "lower_mark_eV": -4.9, "upper_mark_eV": -1.9}}, "states_at_the_fermi_level_per_eV_per_atom": 0.3, "mean_states_per_eV_per_atom_in_ranges_from_the_fermi_level": {"−1.5 to 0 eV": 0.35, "−0.3 to 0 eV": 0.24, "0 to 0.3 eV": 0.25, "0 to 1.5 eV": 0.2}, "shares_at_the_fermi_level_percent": {"Bi 6p": 72, "Y 4d": 16, "Bi 6s": 5, "S 3p": 4, "the rest": 4}, "states_at_the_fermi_level_per_eV_per_atom_of_its_element": {"Y 4d": 0.14, "Bi 6s": 0.046, "Bi 6p": 0.64, "S 3p": 0.035}}, "structure": {"origin_choice": 2, "cell": {"a": 4.685, "c": 7.856}, "sites": [["Y", "2c", 0.25, 0.25, 0.3334], ["Bi", "2a", 0.75, 0.25, 0], ["S", "2b", 0.75, 0.25, 0.5]], "relaxed_in": "r²SCAN+rVV10", "starting_structure": "a calculated one from the Alexandria database"}, "ground_state": {"method": "r²SCAN+rVV10", "program": "our DFT code", "energy_above_hull_meV_per_atom": 122, "magnetic_order": "none"}, "notes_on_the_results": {"notes": ["Part of Y 4d lies far down, among the s bands, which pull its lower mark down to −11.7 eV, and can pull its centre too, which comes out at −4.02 eV, so neither is given as a value.", "Within 1.5 eV of the Fermi level the density of states, per eV and atom and averaged over about 0.1 eV, is highest (0.55) at −1.25 eV. Within 1.5 eV of the Fermi level it is lowest (0.16) at +1.00 eV."]}, "run_times": {"this_property": ["Our DFT code, r²SCAN+rVV10 single point with density of states (6 atoms, 320 k-points, 1,764-point k-mesh for the density of states): 9 s on 16 vCPUs (AMD EPYC)."]}}